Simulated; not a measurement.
{"formula": "HgSe", "space_group": "Pnma", "property": "effective masses", "method": {"name": "r²SCAN+rVV10 without spin–orbit coupling or phonons, as the bare bands' conductivity masses, averaged over each edge's carriers at 300 K", "program": "The DFT code and BoltzTraP2 26.3.1"}, "notes": ["The layers lie in the bc plane.", "A carrier's mass is the harmonic mean over directions.", "The distance to the next band is the least at one k-point, among the states within 0.1 eV of the edge.", "Spin–orbit coupling on its heavy atoms can change the masses markedly."], "caution": "Some of these results are doubtful; see the notes after them.", "structure": {"cell": {"a": 8.348, "b": 4.155, "c": 6.31}, "sites": [["Hg", "4c", 0.2137, 0.25, 0.0714], ["Se", "4c", 0.4147, 0.25, 0.7633]], "relaxed_in": "r²SCAN+rVV10", "starting_structure": "a calculated one from the Alexandria database"}, "values": {"electron_mass_mₑ": 0.15, "electron_masses_by_direction_mₑ": {"along b": 0.075, "along c": 0.18, "along a": 0.75}, "electron_mass_within_layers_mₑ": 0.11, "electron_density_of_states_mass_mₑ": 0.23, "effective_density_of_conduction_states_at_300_K_per_cm3": 2.8e+18, "conduction_bottom_at": "Γ", "distance_to_the_next_conduction_band_eV": 1.37, "hole_mass_mₑ": 0.24, "hole_masses_by_direction_mₑ": {"along b": 0.093, "along c": 0.65, "along a": 5.8}, "hole_mass_within_layers_mₑ": 0.16, "hole_density_of_states_mass_mₑ": 0.64, "effective_density_of_valence_states_at_300_K_per_cm3": 1.3e+19, "valence_top_at": "Γ", "distance_to_the_next_valence_band_eV": 0.04}, "measured": ["Measured on HgSe (zinc blende, F-43m): electron mass 0.03 m_e.", "Measured on HgSe (F-43m): electron mass 0.03 m_e (density-of-states).", "Measured on HgSe (zinc blende, F-43m): hole mass 0.78 m_e.", "Measured on HgSe (zinc blende, F-43m): hole mass 0.78 m_e (single value)."], "ground_state": {"method": "r²SCAN+rVV10", "program": "dft", "energy_above_hull_meV_per_atom": 46, "magnetic_order": "none"}, "notes_on_the_results": {"notes": ["The gap of these bands, 0.39 eV, is well under HSE06's with spin–orbit coupling, 0.77, so a light band's mass is probably too light.", "The remaining notes are on the crystal's structure and ground state.", "The crystal lies 46 meV per atom above another structure of this formula, one from the Materials Project in space group P3_221.", "Another structure of this formula, a measured one (COD 9000047) in space group F-43m, lies 21 meV per atom below the crystal.", "In r²SCAN+rVV10, a gap as narrow as this crystal's is often half the real one, or less."], "on_the_method": {"known_error": "These bands' gap is far from HSE06's, which our tests don't cover, and a light band's mass can then be off by a factor of two or more."}}, "run_times": {"this_property": ["r²SCAN+rVV10 single point with band energies (8 atoms, 96 k-points, bands at 54 k-points): 13 s on 4 vCPUs (AMD EPYC).", "r²SCAN+rVV10 single point with band energies, 5 runs (8 atoms, 96 k-points): from 8 s (bands at 95 k-points) to 13 s (bands at 320 k-points) on 16 vCPUs (AMD EPYC), summing to 53 s.", "BoltzTraP2, band interpolation and Boltzmann transport (8 atoms, 3 bands, 574 irreducible k-points): 18 s on 4 vCPUs (AMD EPYC).", "Together these used 16 vCPU-minutes."]}}